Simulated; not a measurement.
{"formula": "PNF2", "space_group": "Cmc2_1", "property": "core-level binding energy in X-ray photoemission", "of": {"line": "N 1s"}, "method": {"name": "HSE06 without the valence electrons' spin–orbit coupling, with a core electron taken out of one atom in a supercell of 48 atoms, and the valence electrons relaxed (ΔSCF)", "program": "dft", "known_error": "In our tests without moments, this calculation in HSE06 missed 25 measured lines of B to Ti by 0.45 eV on average, mostly on the low side."}, "notes": ["The hole leaves the supercell charged. The DFT code adds 1.05 eV for its periodic images, with the electrons' permittivity of 2.0 to 2.7 that it gives in r²SCAN.", "Counted from the valence band's top, an energy tells as much of that top as of the atom's charge, and a spectrum that is counted from the Fermi level would lie higher.", "The energies are the calculation's own, with no measured line to set their scale. In the supercell, the DFT code's search for a lower state of the electrons was off. Satellites, vibrations and surfaces are left out.", "The remaining notes are on the crystal's structure and ground state.", "The gap of a halide in r²SCAN+rVV10 is typically 25 to 35% too narrow, by our tests."], "values": {"binding_energy_from_the_valence_band_top_eV": 394.96, "counted_from": "the valence band's top"}, "structure": {"cell": {"a": 8.373, "b": 5.143, "c": 4.907}, "sites": [["P", "4a", 0, 0.144, 0], ["N", "4a", 0, 0.0999, 0.3135], ["F", "8b", 0.1399, 0.3279, 0.9304]], "relaxed_in": "r²SCAN+rVV10", "starting_structure": "a calculated one from the Materials Project"}, "ground_state": {"method": "r²SCAN+rVV10", "program": "dft", "energy_above_hull_meV_per_atom": 0, "magnetic_order": "none"}, "notes_on_the_results": {"notes": ["The same calculation in plain r²SCAN gives 396.16 eV. Part of that difference is the core's own, and alike in all of the element's crystals."]}, "run_times": {"this_property": ["HSE06 single point (8 atoms, 48 k-points): 6 s on 16 vCPUs (AMD EPYC).", "r²SCAN DFPT permittivity and Born charges with their ground state (8 atoms, 96 k-points, further k-points of its own for the field's response): 9 s on 4 vCPUs (AMD EPYC).", "pydefect, image-charge correction: 2 s on 4 vCPUs (Intel Xeon).", "HSE06 ΔSCF core-level binding energy from a ground state and a spin-polarised core-hole run (48 atoms, 8 k-points): 8.4 min on 16 vCPUs (AMD EPYC).", "r²SCAN+rVV10 single point (8 atoms, 48 k-points): 4 s on 4 vCPUs (AMD EPYC).", "r²SCAN single point (8 atoms, 48 k-points): 5 s on 4 vCPUs (AMD EPYC).", "r²SCAN ΔSCF core-level binding energy from a ground state and a spin-polarised core-hole run (48 atoms, 8 k-points): 19 s on 16 vCPUs (AMD EPYC).", "Together these used 2.4 vCPU-hours."]}}